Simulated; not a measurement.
{"formula": "Ba2Ru3O9", "space_group": "I23", "property": "relaxed structure and formation energy", "method": {"name": "r²SCAN", "program": "dft", "known_error": "On oxides and halides in our tests, it missed measured formation enthalpies by 0.07 eV per atom and volumes by 1% on average. Its competing phases and elements may have used any of our builds. Put on one zero, their energies agreed within 0.13 meV per atom in nine of ten, but about one magnetic run in fifty ended in another state."}, "notes": ["A learned potential took the relaxation's first steps, and DFT finished it. No distortion of lower symmetry was looked for, except any that an order of spins or orbitals brings, so the crystal may be unstable against one.", "The hull is built from a list of measured and predicted phases of these elements, in the same method. Most of those were relaxed by a learned potential and then loosely by DFT, which in a few left the potential's cell as it was.", "In our tests the cohesive energies of 22 transition metals missed by 0.4 eV per atom on average, and a compound carries its elements' errors in proportion.", "The states at the Fermi level are averaged over about 0.1 eV.", "A label such as O1 counts that element's sites, in the structure's order.", "The formation energy is relative to bcc Ba, hcp Ru and O₂ molecules.", "Our list of phases has no other structure of this formula, so none was compared.", "Without a U, r²SCAN can turn an insulating oxide or halide with moments into a metal.", "The calculation leaves out spin–orbit coupling, which is strong on Ru, and can change or remove the moments, and with them the order and any gap.", "r²SCAN can give a metal moments that are too large, or that the real one lacks, and can choose the wrong order."], "structure": {"cell": {"a": 9.404}, "sites": [["Ba", "8c", 0.1881, 0.1881, 0.1881], ["Ru", "12e", 0.3495, 0.5, 0], ["O", "12d", 0.3515, 0, 0], ["O", "24f", 0.0156, 0.3507, 0.7066]], "relaxed_in": "r²SCAN", "before_relaxation": {"source": "a guess, made by putting other elements into another crystal's structure, and relaxing or resizing it with learned potentials", "space_group": "I23", "cell": {"a": 9.298}, "sites": [["Ba", "8c", 0.1895, 0.1895, 0.1895], ["Ru", "12e", 0.3637, 0.5, 0], ["O", "12d", 0.3379, 0, 0], ["O", "24f", 0.015, 0.3571, 0.71]]}}, "values": {"formation_energy_eV_per_atom": -1.808, "energy_above_hull_meV_per_atom": 0, "cohesive_energy_eV_per_atom": 5.27, "band_gap_eV": 0.0, "states_at_fermi_level_per_eV_per_atom": 0.12, "unenhanced_sommerfeld_coefficient_mJ_per_K2_per_mol_of_atoms": 0.29, "density_g_per_cm3": 5.76, "volume_Å3_per_atom": 14.85, "magnetic_order": "antiferromagnetic", "kind_of_order_is_decided_in_this_method": true, "net_moment_μB_per_formula_unit": 0.0, "dimensions_of_bonding": 3, "is_polar": false, "nearest_neighbours_Å": {"Ru–O": 1.95, "Ba–O": 2.64}, "neighbours": {"Ba": "9 O (3 at 2.64, 3 at 2.82 and 3 at 2.94 Å)", "Ru": "6 O (4 at 1.95 and 2 at 1.99 Å) [RuO₆ octahedron, angles 87 to 93°]", "O1": "2 Ru at 1.99 Å (91° apart) and 2 Ba at 2.94 Å", "O2": "2 Ru at 1.95 Å (133° apart) and 2 Ba at 2.64 and 2.82 Å"}, "shortest_distances_of_other_pairs_Å": {"Ru–Ru": 2.83, "Ba–Ru": 3.44}, "lowest_mixture_of_other_formulas": [{"formula": "BaRu2O6", "space_group": "P-31m", "share_of_atoms": 0.643, "formation_energy_eV_per_atom": -1.666, "structure_is_by_analogy": true}, {"formula": "BaRuO3", "space_group": "P6_3/mmc", "share_of_atoms": 0.357, "formation_energy_eV_per_atom": -2.047, "structure_is_from": "the Materials Project"}], "energy_above_that_mixture_meV_per_atom": -6}, "notes_on_the_results": {"notes": ["Through its 9 O, Ba shares faces with 3 Ru, edges with 3 Ru, and corners with 9 Ba and 3 Ru. Through its 6 O, Ru shares faces with 2 Ba, edges with 2 Ba and 1 Ru, and corners with 2 Ba and 4 Ru (Ru–O–Ru 133°)."]}, "run_times": {"relaxation_and_ground_state": ["The learned potential PET-MAD, first guess at the structure, which DFT may not use (28 atoms): 13 s on 4 vCPUs (AMD EPYC).", "r²SCAN single point, 5 runs (28 atoms): from 17 s (4×4×4 k-mesh, light settings) to 31 s (4×4×4 k-mesh, spin-polarised, light settings) on 4 vCPUs (AMD EPYC), summing to 2.2 min.", "r²SCAN single point, 16 runs (spin-polarised): from 17 s (56 atoms, 32 k-points, light settings) to 60 s (56 atoms, 108 k-points) on 16 vCPUs (AMD EPYC), summing to 7.6 min.", "r²SCAN relaxation, 9 runs (spin-polarised): from 22 s (28 atoms, 5×5×5 k-mesh, 6 steps) to 3.4 min (28 atoms, 5×5×5 k-mesh, 7 steps) on 16 vCPUs (AMD EPYC), summing to 15 min.", "r²SCAN single point with band energies (56 atoms, 108 k-points, bands at 32 k-points, spin-polarised): 88 s on 16 vCPUs (AMD EPYC).", "Together these used 6.6 vCPU-hours."]}}